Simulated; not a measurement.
{"series": "Ions by the loss of NO from Co(CO)ₙ(NO), in the gas", "what_changes": "the number of CO ligands, n", "about": "These values are gathered from the members' own records, and the series may have further members that aren't given here. A pair of members is compared in the methods that have both. The methods disagree on it if two put it in opposite orders, each by more than any stated margin, and it's otherwise too close to tell if one is within that margin. Signs are counted likewise. A percentage is null where the mean size is within the margin. Agreement between methods doesn't show that they're right.", "quantities": [{"quantity": "the threshold at 0 K of dissociative attachment, with the electron on what is lost, in eV", "methods_and_checks": ["A threshold is the least energy that an electron has to bring for the parts at rest, with no barrier or resonance calculated, and a negative one means that the step gives out energy. Single points in PySCF, in a triple-zeta basis with diffuse functions (quadruple zeta for CCSD(T)), on ωB97X-D3(BJ) structures, with a shared spin–orbit shift and, unless the value is vertical, zero-point energy. A member may never have been made. Each ion has the lowest form that any start reached. Other isomers weren't searched for, and may lie lower. Thresholds of attachment aren't checked against measurements."], "members": [{"member": "e⁻ + Co(NO) → Co + NO⁻", "note": "The methods disagree on the spin of Co(NO): the triplet is lower in r²SCAN-D4 and B2GP-PLYP-D3(BJ), by up to 0.36 eV. The relaxed Co(NO) is taken as the singlet in every method. The double hybrid lies 0.68 eV outside the other functionals' range for this value. Either side may be wrong, as where one determinant describes a species badly. Its own record has more doubts.", "ωB97M-V": 1.15, "PBE0-D3(BJ)": 1.11, "r²SCAN-D4": 1.5, "B2GP-PLYP-D3(BJ)": 0.43, "CCSD(T)": 1.27}, {"member": "e⁻ + Co(CO)(NO) → Co(CO) + NO⁻", "note": "In ωB97M-V, Co(CO)(NO) is a mixture of spins (⟨S²⟩ is 1.46, against 0.00 for a pure singlet), and no energy is corrected for that. In ωB97M-V, Co(CO) is a mixture of spins (⟨S²⟩ is 0.99, against 0.75 for a pure doublet), and no energy is corrected for that.", "ωB97M-V": 1.78, "PBE0-D3(BJ)": 1.97, "r²SCAN-D4": 2.31, "B2GP-PLYP-D3(BJ)": 1.86, "CCSD(T)": 2.06}, {"member": "e⁻ + Co(CO)2(NO) → Co(CO)2 + NO⁻", "note": "The double hybrid lies 0.94 eV outside the other functionals' range for this value. Either side may be wrong, as where one determinant describes a species badly. In ωB97M-V, Co(CO)2(NO) is a mixture of spins (⟨S²⟩ is 1.17, against 0.00 for a pure singlet), and no energy is corrected for that. Its own record has more doubts.", "ωB97M-V": 1.4, "PBE0-D3(BJ)": 1.6, "r²SCAN-D4": 2.14, "B2GP-PLYP-D3(BJ)": 0.46, "CCSD(T)": 1.74}, {"member": "e⁻ + Co(CO)3(NO) → Co(CO)3 + NO⁻", "note": "ωB97M-V is 0.79 eV from CCSD(T) for this value, so the main value is unsure. In ωB97M-V, Co(CO)3(NO) is a mixture of spins (⟨S²⟩ is 0.76, against 0.00 for a pure singlet), and no energy is corrected for that. Its own record has more doubts.", "ωB97M-V": 1.47, "PBE0-D3(BJ)": 1.63, "r²SCAN-D4": 2.33, "B2GP-PLYP-D3(BJ)": 1.79, "CCSD(T)": 2.26}], "agreement": {"margin": 0.05, "all methods": {"on_each_member's_sign": {"agree": 4, "disagree": 0}, "on_each_pair's_order": {"agree": 3, "disagree": 1, "too_close_to_tell": 2}}, "PBE0-D3(BJ) against ωB97M-V": {"on_each_member's_sign": {"agree": 4, "disagree": 0}, "on_each_pair's_order": {"agree": 5, "disagree": 0, "too_close_to_tell": 1}, "mean_difference": 0.128, "mean_absolute_difference_as_percent_of_the_mean_size": 10.2, "mean_absolute_difference_in_changes_between_members_as_percent_of_their_mean_size": 38.3}, "r²SCAN-D4 against ωB97M-V": {"on_each_member's_sign": {"agree": 4, "disagree": 0}, "on_each_pair's_order": {"agree": 5, "disagree": 0, "too_close_to_tell": 1}, "mean_difference": 0.62, "mean_absolute_difference_as_percent_of_the_mean_size": 42.8, "mean_absolute_difference_in_changes_between_members_as_percent_of_their_mean_size": 88.8}, "B2GP-PLYP-D3(BJ) against ωB97M-V": {"on_each_member's_sign": {"agree": 4, "disagree": 0}, "on_each_pair's_order": {"agree": 5, "disagree": 0, "too_close_to_tell": 1}, "mean_difference": -0.315, "mean_absolute_difference_as_percent_of_the_mean_size": 35.5, "mean_absolute_difference_in_changes_between_members_as_percent_of_their_mean_size": 233.7}, "CCSD(T) against ωB97M-V": {"on_each_member's_sign": {"agree": 4, "disagree": 0}, "on_each_pair's_order": {"agree": 5, "disagree": 1}, "mean_difference": 0.383, "mean_absolute_difference_as_percent_of_the_mean_size": 26.4, "mean_absolute_difference_in_changes_between_members_as_percent_of_their_mean_size": 105.6}}}, {"quantity": "the threshold at 0 K of dissociative ionisation, in eV", "methods_and_checks": ["A threshold is the least energy that an electron has to bring for the parts at rest, with no barrier or resonance calculated, and a negative one means that the step gives out energy. Single points in PySCF, in a triple-zeta basis with diffuse functions (quadruple zeta for CCSD(T)), on ωB97X-D3(BJ) structures, with a shared spin–orbit shift and, unless the value is vertical, zero-point energy. A member may never have been made. Each ion has the lowest form that any start reached. Other isomers weren't searched for, and may lie lower. The check that follows covers only the members that are marked as within it. On 16 measured thresholds of dissociative ionisation (of halomethanes, three hydrides and three carbonyls), ωB97M-V is off by a mean of 0.25 eV (2.1%), which passes the limit of 3% that was set beforehand, as do its trends."], "members": [{"member": "e⁻ + Co(NO) → Co⁺ + NO + 2 e⁻", "note": "The methods disagree on the spin of Co(NO): the triplet is lower in r²SCAN-D4 and B2GP-PLYP-D3(BJ), by up to 0.36 eV. The relaxed Co(NO) is taken as the singlet in every method. In ωB97M-V, Co(NO) is a mixture of spins (⟨S²⟩ is 1.95, against 0.00 for a pure singlet), and no energy is corrected for that. Its own record has more doubts.", "ωB97M-V": 8.56, "PBE0-D3(BJ)": 8.99, "r²SCAN-D4": 9.83, "B2GP-PLYP-D3(BJ)": 7.97, "CCSD(T)": 8.73}, {"member": "e⁻ + Co(CO)(NO) → Co(CO)⁺ + NO + 2 e⁻", "note": "ωB97M-V is 0.51 eV from CCSD(T) for this value, so the main value is unsure. CCSD(T) is unsure, since its triples move it by 0.78 eV for this value. Its own record has more doubts.", "ωB97M-V": 8.5, "PBE0-D3(BJ)": 8.96, "r²SCAN-D4": 9.88, "B2GP-PLYP-D3(BJ)": 8.57, "CCSD(T)": 9.01}, {"member": "e⁻ + Co(CO)2(NO) → Co(CO)2⁺ + NO + 2 e⁻", "note": "ωB97M-V is 0.74 eV from CCSD(T) for this value, so the main value is unsure. CCSD(T) is unsure, since its triples move it by 1.04 eV for this value. Its own record has more doubts.", "ωB97M-V": 8.16, "PBE0-D3(BJ)": 8.65, "r²SCAN-D4": 9.78, "B2GP-PLYP-D3(BJ)": 8.27, "CCSD(T)": 8.9}, {"member": "e⁻ + Co(CO)3(NO) → Co(CO)3⁺ + NO + 2 e⁻", "note": "ωB97M-V is 1.13 eV from CCSD(T) for this value, so the main value is unsure. CCSD(T) is unsure, since its triples move it by 1.33 eV for this value. Its own record has more doubts.", "ωB97M-V": 8.43, "PBE0-D3(BJ)": 9.04, "r²SCAN-D4": 10.43, "B2GP-PLYP-D3(BJ)": 8.84, "CCSD(T)": 9.57}], "agreement": {"margin": 0.05, "all methods": {"on_each_member's_sign": {"agree": 4, "disagree": 0}, "on_each_pair's_order": {"agree": 2, "disagree": 4}}, "PBE0-D3(BJ) against ωB97M-V": {"on_each_member's_sign": {"agree": 4, "disagree": 0}, "on_each_pair's_order": {"agree": 3, "disagree": 1, "too_close_to_tell": 2}, "mean_difference": 0.498, "mean_absolute_difference_as_percent_of_the_mean_size": 5.9, "mean_absolute_difference_in_changes_between_members_as_percent_of_their_mean_size": 44.9}, "r²SCAN-D4 against ωB97M-V": {"on_each_member's_sign": {"agree": 4, "disagree": 0}, "on_each_pair's_order": {"agree": 2, "disagree": 2, "too_close_to_tell": 2}, "mean_difference": 1.57, "mean_absolute_difference_as_percent_of_the_mean_size": 18.6, "mean_absolute_difference_in_changes_between_members_as_percent_of_their_mean_size": 191.3}, "B2GP-PLYP-D3(BJ) against ωB97M-V": {"on_each_member's_sign": {"agree": 4, "disagree": 0}, "on_each_pair's_order": {"agree": 2, "disagree": 4}, "mean_difference": 0.0, "mean_absolute_difference_as_percent_of_the_mean_size": 3.5, "mean_absolute_difference_in_changes_between_members_as_percent_of_their_mean_size": 239.4}, "CCSD(T) against ωB97M-V": {"on_each_member's_sign": {"agree": 4, "disagree": 0}, "on_each_pair's_order": {"agree": 2, "disagree": 4}, "mean_difference": 0.64, "mean_absolute_difference_as_percent_of_the_mean_size": 7.6, "mean_absolute_difference_in_changes_between_members_as_percent_of_their_mean_size": 247.2}}}, {"quantity": "the threshold at 0 K of dissociative attachment, with the electron on what remains, in eV", "methods_and_checks": ["A threshold is the least energy that an electron has to bring for the parts at rest, with no barrier or resonance calculated, and a negative one means that the step gives out energy. Single points in PySCF, in a triple-zeta basis with diffuse functions (quadruple zeta for CCSD(T)), on ωB97X-D3(BJ) structures, with a shared spin–orbit shift and, unless the value is vertical, zero-point energy. A member may never have been made. Each ion has the lowest form that any start reached. Other isomers weren't searched for, and may lie lower. Thresholds of attachment aren't checked against measurements."], "members": [{"member": "e⁻ + Co(NO) → Co⁻ + NO", "note": "The methods disagree on the spin of Co(NO): the triplet is lower in r²SCAN-D4 and B2GP-PLYP-D3(BJ), by up to 0.36 eV. The relaxed Co(NO) is taken as the singlet in every method. The double hybrid lies 0.64 eV outside the other functionals' range for this value. Either side may be wrong, as where one determinant describes a species badly. Its own record has more doubts.", "ωB97M-V": 0.26, "PBE0-D3(BJ)": 0.44, "r²SCAN-D4": 0.89, "B2GP-PLYP-D3(BJ)": -0.38, "CCSD(T)": 0.22}, {"member": "e⁻ + Co(CO)(NO) → Co(CO)⁻ + NO", "note": "In ωB97M-V, Co(CO)(NO) is a mixture of spins (⟨S²⟩ is 1.46, against 0.00 for a pure singlet), and no energy is corrected for that. In ωB97M-V, Co(CO)⁻ is a mixture of spins (⟨S²⟩ is 2.25, against 2.00 for a pure triplet), and no energy is corrected for that.", "ωB97M-V": 1.28, "PBE0-D3(BJ)": 1.37, "r²SCAN-D4": 1.6, "B2GP-PLYP-D3(BJ)": 1.12, "CCSD(T)": 1.1}, {"member": "e⁻ + Co(CO)2(NO) → Co(CO)2⁻ + NO", "note": "The methods disagree on the spin of Co(CO)2⁻: the triplet is lower in B2GP-PLYP-D3(BJ), by up to 0.11 eV. The relaxed Co(CO)2⁻ is taken as the singlet in every method. In ωB97M-V, Co(CO)2(NO) is a mixture of spins (⟨S²⟩ is 1.17, against 0.00 for a pure singlet), and no energy is corrected for that. Its own record has more doubts.", "ωB97M-V": 0.82, "PBE0-D3(BJ)": 0.92, "r²SCAN-D4": 1.4, "B2GP-PLYP-D3(BJ)": 0.98, "CCSD(T)": 1.12}, {"member": "e⁻ + Co(CO)3(NO) → Co(CO)3⁻ + NO", "note": "The double hybrid lies 3.42 eV outside the other functionals' range for this value. Either side may be wrong, as where one determinant describes a species badly. In ωB97M-V, Co(CO)3(NO) is a mixture of spins (⟨S²⟩ is 0.76, against 0.00 for a pure singlet), and no energy is corrected for that.", "ωB97M-V": 0.3, "PBE0-D3(BJ)": 0.3, "r²SCAN-D4": 0.51, "B2GP-PLYP-D3(BJ)": -3.13, "CCSD(T)": 0.05}], "agreement": {"margin": 0.05, "all methods": {"on_each_member's_sign": {"agree": 2, "disagree": 2}, "on_each_pair's_order": {"agree": 4, "disagree": 0, "too_close_to_tell": 2}}, "PBE0-D3(BJ) against ωB97M-V": {"on_each_member's_sign": {"agree": 4, "disagree": 0}, "on_each_pair's_order": {"agree": 5, "disagree": 0, "too_close_to_tell": 1}, "mean_difference": 0.0925, "mean_absolute_difference_as_percent_of_the_mean_size": 13.9, "mean_absolute_difference_in_changes_between_members_as_percent_of_their_mean_size": 15.4}, "r²SCAN-D4 against ωB97M-V": {"on_each_member's_sign": {"agree": 4, "disagree": 0}, "on_each_pair's_order": {"agree": 5, "disagree": 0, "too_close_to_tell": 1}, "mean_difference": 0.435, "mean_absolute_difference_as_percent_of_the_mean_size": 65.4, "mean_absolute_difference_in_changes_between_members_as_percent_of_their_mean_size": 42.5}, "B2GP-PLYP-D3(BJ) against ωB97M-V": {"on_each_member's_sign": {"agree": 2, "disagree": 2}, "on_each_pair's_order": {"agree": 5, "disagree": 0, "too_close_to_tell": 1}, "mean_difference": -1.02, "mean_absolute_difference_as_percent_of_the_mean_size": 165.0, "mean_absolute_difference_in_changes_between_members_as_percent_of_their_mean_size": 314.2}, "CCSD(T) against ωB97M-V": {"on_each_member's_sign": {"agree": 3, "disagree": 0, "too_close_to_tell": 1}, "on_each_pair's_order": {"agree": 4, "disagree": 0, "too_close_to_tell": 2}, "mean_difference": -0.0425, "mean_absolute_difference_as_percent_of_the_mean_size": 28.9, "mean_absolute_difference_in_changes_between_members_as_percent_of_their_mean_size": 50.0}}}]}